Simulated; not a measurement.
{"formula": "Ti2CoNi", "space_group": "Amm2", "property": "orbital make-up of the electronic states", "method": {"name": "r²SCAN, with Löwdin's projections of the states", "program": "our DFT code", "known_error": "In our tests on 61 crystals, our DFT code and VASP agreed within 0.05 eV on a centre and 1 point on a share nine times in ten, but another choice of orbitals often changes a share by 10 to 60% of itself, and typically moves a centre by 0.1 eV, or by 0.3 for an early metal's d and 0.7 for a metal's p."}, "notes": ["Our DFT code projects the states on free atoms' orbitals, made orthogonal by Löwdin's method, and our own script averages over energy, so counts and shares are approximate.", "A shell's centre is the mean energy of the middle 80% of its filled states, over all its element's atoms, and its marks are the means around their 10% and 90% points. Its count includes its share of the bonds, so a formally empty shell has one too.", "Energies are from the Fermi level, and states are counted down to −12 eV, or −17 for Ti 3d. A shell may have gaps between its marks, so its centre is a mean and needn't be a level. Weight in a distant band can pull a mark far out, and the centre too.", "Densities of states are of both spins, and are converged to about 5%, except beside narrow peaks and in dips. Those at the Fermi level are averaged over about 0.1 eV, so beside a steep edge they take in its tail.", "The rest of the states lies in shells that aren't named, such as most elements' outer s, or in no orbital, as between the atoms. Most metals' empty p shells aren't projected on, so their neighbours' counts and shares take in part of that weight.", "The remaining notes are on the crystal's structure and ground state.", "r²SCAN puts the magnetic metals Cr, Fe and Co too low in energy beside many of their compounds, so one that has been made can seem unstable, most of all where that element is among its competing phases."], "caution": "The crystal's structure or ground state is in some doubt; see the notes after the results.", "values": {"filled_shells": {"Ti 3d": {"electrons_per_atom": 2.9, "centre_eV": -2.05, "lower_mark_eV": -3.9, "upper_mark_eV": -0.3}, "Co 3d": {"electrons_per_atom": 7.9, "centre_eV": -1.98, "lower_mark_eV": -3.4, "upper_mark_eV": -0.9}, "Ni 3d": {"electrons_per_atom": 8.8, "centre_eV": -2.52, "lower_mark_eV": -3.6, "upper_mark_eV": -1.2}}, "states_at_the_fermi_level_per_eV_per_atom": 0.79, "mean_states_per_eV_per_atom_in_ranges_from_the_fermi_level": {"−1.5 to 0 eV": 1.17, "−0.3 to 0 eV": 0.8, "0 to 0.3 eV": 0.68, "0 to 1.5 eV": 1.05}, "shares_at_the_fermi_level_percent": {"Ti 3d": 62, "Co 3d": 12, "Ni 3d": 9, "the rest": 17}, "states_at_the_fermi_level_per_eV_per_atom_of_its_element": {"Ti 3d": 0.98, "Co 3d": 0.39, "Ni 3d": 0.29}}, "structure": {"cell": {"a": 4.011, "b": 2.886, "c": 9.204}, "sites": [["Ti", "2a", 0, 0, 0], ["Ti", "2b", 0.5, 0, 0.2854], ["Co", "2a", 0, 0, 0.7314], ["Ni", "2b", 0.5, 0, 0.5568]], "relaxed_in": "r²SCAN", "starting_structure": "a guess, made by putting other elements into another crystal's structure, and relaxing or resizing it with learned potentials"}, "ground_state": {"method": "r²SCAN", "program": "our DFT code", "energy_above_hull_meV_per_atom": 85, "magnetic_order": "antiferromagnetic"}, "notes_on_the_results": {"notes": ["Within 1.5 eV of the Fermi level the density of states, per eV and atom and averaged over about 0.1 eV, is highest (2.54) at the lower end of that range. Within 1.5 eV of the Fermi level it is lowest (0.37) at +0.45 eV.", "The remaining notes are on the crystal's structure and ground state.", "Another structure of this formula, one from the Materials Project in space group P4/mmm, lies 46 meV per atom below the crystal.", "DFT often gives a metal weak moments that the real one lacks, so this one's may not be real."]}, "run_times": {"this_property": ["Our DFT code, r²SCAN single point with density of states (8 atoms, 13×13×13 k-mesh, 24×24×24 k-mesh for the density of states, spin-polarised): 8.2 min on 16 vCPUs (AMD EPYC)."]}}